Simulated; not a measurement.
{"formula": "Si", "space_group": "Fd-3m", "property": "lattice thermal conductivity", "of": {"temperature_K": 600}, "method": {"name": "the phonons' Boltzmann equation with three-phonon, four-phonon and isotope scattering, and wave-like tunnelling between branches, on forces from r²SCAN", "program": "The DFT code, phono3py 4.13 and FourPhonon 1.3, with our own scripts for the force constants", "known_error": "In our test of r²SCAN near 300 K on 44 crystals that are bonded in three dimensions, it lay typically 13% above single crystals' measured values and 50% above polycrystals', and one in ten was off by a factor of 2."}, "notes": ["The conductivity is a mean over directions, for the perfect lattice as it is at 0 K, whether or not that survives to this temperature.", "The force constants were fitted to the forces in 26 randomly displaced supercells.", "The strongest bonds set the cubic forces' share, which says little of a loosely held atom.", "The carriers' medians are weighted by the heat that each mode carries, and that of the free path needn't be the product of the other two. These medians follow whichever modes still carry the heat, so more scattering can raise them.", "Branches are counted from the lowest at each wavevector.", "The phonons' mesh has 125 wavevectors, and a listed mode's share of the heat is that of all its equivalent wavevectors together. The modes nearest Γ also stand for the longer waves that the mesh misses, so their shares, and those of the lowest frequencies, depend on the mesh.", "Tunnelling between branches is in the conductivity, and is left out of the shares of the heat and of the medians.", "Wavevectors q are in the reciprocal axes of the conventional cell.", "The remaining notes are on the crystal's structure and ground state.", "A crystal with this formula and space group has been made, but this one began from another, predicted structure, and needn't have the same arrangement of atoms.", "The gap in r²SCAN is typically 20 to 30% too narrow, by our tests."], "values": {"conductivity_W_per_m_K": 26, "isotopically_pure_conductivity_W_per_m_K": 26, "conductivity_in_100_nm_grains_W_per_m_K": 8.0, "frequency_below_which_heat_is_carried_in_100_nm_grains_cm-1": {"50%": 105, "90%": 227}, "percent_of_heat_by_the_lowest_three_branches_in_100_nm_grains": 50, "lattice_thermal_diffusivity_mm2_per_s": 15, "isochoric_heat_capacity_MJ_per_m3_K": 1.68, "heat_carriers": {"median_free_path_nm": 260, "median_speed_km_per_s": 4.7, "median_lifetime_ps": 58, "percent_of_heat_capacity_that_carries_half_the_heat": 0.55}, "frequency_below_which_heat_is_carried_cm-1": {"50%": 71, "90%": 160}, "percent_of_heat_by_frequency_cm-1": {"0 to 50": 24, "50 to 75": 32, "75 to 100": 15, "100 to 125": 9, "125 to 150": 7, "150 to 175": 5, "175 to 200": 1, "200 to 225": 3, "over 225": 4}, "percent_of_heat_by_branch": {"1": 25, "2": 27, "3": 25, "4": 1, "5": 3, "6": 5, "7 to 102": 14}, "modes_that_carry_the_most_heat": [{"branch": 3, "at": "q = (1/5, 1/5, 1/5)", "equivalent_wavevectors": 8, "frequency_cm-1": 67, "speed_km_per_s": 8.3, "lifetime_ps": 76, "percent_of_heat": 12.6}, {"branch": 1, "at": "q = (1/5, 1/5, 1/5)", "equivalent_wavevectors": 8, "frequency_cm-1": 39, "speed_km_per_s": 4.8, "lifetime_ps": 140, "percent_of_heat": 7.6}, {"branch": 2, "at": "q = (1/5, 1/5, 1/5)", "equivalent_wavevectors": 8, "frequency_cm-1": 39, "speed_km_per_s": 4.8, "lifetime_ps": 140, "percent_of_heat": 7.6}, {"branch": 3, "at": "q = (2/5, 0, 0)", "equivalent_wavevectors": 6, "frequency_cm-1": 77, "speed_km_per_s": 8.2, "lifetime_ps": 64, "percent_of_heat": 7.2}, {"branch": 2, "at": "q = (3/5, 1/5, 1/5)", "equivalent_wavevectors": 24, "frequency_cm-1": 72, "speed_km_per_s": 4.3, "lifetime_ps": 56, "percent_of_heat": 5.2}, {"branch": 1, "at": "q = (3/5, 1/5, 1/5)", "equivalent_wavevectors": 24, "frequency_cm-1": 71, "speed_km_per_s": 4.1, "lifetime_ps": 52, "percent_of_heat": 4.4}, {"branch": 2, "at": "q = (2/5, 0, 0)", "equivalent_wavevectors": 6, "frequency_cm-1": 44, "speed_km_per_s": 4.7, "lifetime_ps": 120, "percent_of_heat": 4.2}, {"branch": 1, "at": "q = (2/5, 0, 0)", "equivalent_wavevectors": 6, "frequency_cm-1": 44, "speed_km_per_s": 4.7, "lifetime_ps": 120, "percent_of_heat": 4.2}], "heat_capacity_weighted_anharmonic_linewidth_percent_of_frequency": 0.66, "cubic_forces_at_classical_thermal_displacements_percent_of_harmonic": 21, "four_phonon_percent_of_heat_carrying_phonons_scattering": 10, "tunnelling_percent_of_conductivity": 2}, "structure": {"origin_choice": 2, "cell": {"a": 14.684}, "sites": [["Si", "8a", 0.125, 0.125, 0.125], ["Si", "32e", 0.217, 0.217, 0.217], ["Si", "96g", 0.0675, 0.0675, 0.3705]], "relaxed_in": "r²SCAN", "starting_structure": "a calculated one from the Open Quantum Materials Database"}, "ground_state": {"method": "r²SCAN", "program": "dft", "energy_above_hull_meV_per_atom": 82, "magnetic_order": "none"}, "notes_on_the_results": {"notes": ["The conductivity would be 12% higher without four-phonon scattering, and 1% higher in the relaxation-time approximation.", "Our own correction for the longest sound waves, which phono3py's mesh samples poorly, gives 21% of the conductivity.", "The grains' walls are taken to scatter every phonon. The conductivity in grains includes 0.49 W/(m K) of tunnelling, which was calculated again with the walls' scattering added to the modes' widths.", "By the fitted force constants, the lowest optical mode at Γ is 123 cm⁻¹; and the lowest mode of the waves that double the cell, at L, is 83 cm⁻¹, moving the atoms mostly across the wavevector.", "A separate calculation of its harmonic spectrum, by frozen waves, found no imaginary mode at its own wavevectors.", "The remaining notes are on the crystal's structure and ground state.", "Another structure of this formula, a measured one (COD 4104917) in space group Fd-3m too but with its atoms arranged differently, lies 82 meV per atom below the crystal."]}, "run_times": {"this_property": ["Drawing of randomly displaced supercells: 1 s on 4 vCPUs (Intel Xeon).", "r²SCAN single point, 30 runs: from 10 s (136 atoms, 2 k-points) to 50 s (170 atoms, 2×2×2 k-mesh) on 16 vCPUs (AMD EPYC), summing to 8.9 min.", "phono3py and FourPhonon, phonon Boltzmann transport with three-phonon scattering and randomly sampled four-phonon processes, after a fit of force constants to given forces (34 atoms, 125 three-phonon q-points): 93 s on 16 vCPUs (AMD EPYC).", "Together these used 2.8 vCPU-hours."]}}